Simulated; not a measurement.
{"formula": "ZrW2O8", "space_group": "Pmn2_1", "property": "spin–orbit splittings at the band edges", "method": {"name": "r²SCAN with spin–orbit coupling", "program": "dft", "known_error": "In our tests on 11 semiconductors with no atom heavier than tellurium, r²SCAN's split-off energies were typically 5% under the measured ones (in Carrier and Wei, arXiv:cond-mat/0403409), while its gaps are usually too narrow, and its spin splittings have had only one test against measurement (Sakano et al., arXiv:1205.3005)."}, "notes": ["The bands, and so the gap, were made self-consistent with spin–orbit coupling, with no atom moved.", "Coordinates of k are in the reciprocal axes of the conventional cell.", "The remaining notes are on the crystal's structure and ground state.", "In a wide-gap oxide of Ti, V, Nb, Ta, Mo or W, the gap in r²SCAN is typically 0 to 15% below the measured edge of absorption, by our tests."], "values": {"r²SCAN_gap_without_the_coupling_eV": 3.92, "r²SCAN_gap_with_the_coupling_eV": 3.9, "valence_top_at": "zone-boundary point k = (0.5, 0, 0.5)", "conduction_bottom_at": "zone-boundary point k = (0, 0.5, 0)", "valence_spin_splitting_meV": 0, "valence_spin_splitting_coefficient_α_eV_Å": "under 0.05", "conduction_spin_splitting_meV": 0, "conduction_spin_splitting_coefficient_α_eV_Å": 0.06}, "measured": ["Measured on ZrW2O8 (P213): band gap 4.0 eV (powder).", "Measured on Zr(WO4)2 (P213): band gap 4.0 eV."], "structure": {"cell": {"a": 5.931, "b": 7.301, "c": 9.2}, "sites": [["Zr", "2a", 0, 0.2382, 0], ["W", "2a", 0, 0.0837, 0.4043], ["W", "2a", 0, 0.5363, 0.67], ["O", "2a", 0, 0.1288, 0.2139], ["O", "2a", 0, 0.2867, 0.5027], ["O", "2a", 0, 0.3404, 0.7933], ["O", "2a", 0, 0.7151, 0.7906], ["O", "4b", 0.2433, 0.4191, 0.0697], ["O", "4b", 0.2427, 0.9506, 0.4508]], "relaxed_in": "r²SCAN", "starting_structure": "a guess, made by putting other elements into another crystal's structure, and relaxing or resizing it with learned potentials"}, "ground_state": {"method": "r²SCAN", "program": "dft", "energy_above_hull_meV_per_atom": 46, "magnetic_order": "none"}, "notes_on_the_results": {"notes": ["Without the coupling, neither edge is a threefold level that lies clear of the other bands, so no split-off energy is given.", "Spins at the valence edge: the band's two branches lie within 1 meV of each other. Near the zone-boundary point k = (0.5, 0, 0.5) they have no splitting that is linear in k, or one with a coefficient under 0.05 eV Å. The fit gives about 0.014, which is too small to be resolved here.", "Spins at the conduction edge: the band's two branches lie within 1 meV of each other. Near the zone-boundary point k = (0, 0.5, 0) they part by 2αk, with a linear coefficient α of 0.06 eV Å along [0 1 0], under 0.05 along [1 0 0], and next to nothing at right angles to both. The spins circle round the point at right angles to k, in Rashba's pattern. Their component along any one axis makes up at most 83% of their squared length, with each direction of k weighted by its splitting squared. Rashba's pattern makes up 87% of the spins' squared length, with the same weights."]}, "run_times": {"this_property": ["r²SCAN+SOC single point with band energies (22 atoms, 24 k-points, with a search for the band edges over many further k-points): 2.3 min on 16 vCPUs (AMD EPYC)."]}}